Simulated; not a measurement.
{"title": "Diffusion of Y through HfC, by Hf vacancies", "series": ["Guests in HfC, on the Hf site", "Y in conducting carbides, on a metal's site"], "method": "Plane-wave PAW DFT in our DFT code, in a neutral periodic cell of the ideal crystal, of fixed size, at 0 K, with no zero-point energy or spin–orbit coupling. The learned potentials PET-MAD-S 1.6 and PET-OMat-S 1.0 proposed starting structures, and give none of the values. r²SCAN relaxed them with quicker settings: a 2×2×2 k-mesh, a smearing of 0.2 eV, coarser grids, larger cores for a host's late metals, and plane waves that fade out around 390 eV. r²SCAN's energies are single points at those structures, on a 5×5×5 mesh (interpolated from a coarser one) with that cutoff at 390 eV and a search for lower electronic and magnetic states, and are extrapolated from a smearing of 0.1 eV to none. PBEsol, RPBE and optB86b-vdW gave single points on the coarse mesh, with spin only where r²SCAN has moments and with those structures stretched to each one's own lattice, and take r²SCAN's correction for the mesh.", "search": "As the barrier was high, each potential led a search of its own. In the one that is kept, the potential found 79 forms and tried 273 paths between them. Over both, r²SCAN made 91 relaxations, screened the saddles that could matter by single points, and made 65 climbing-image elastic bands, from bent starts. No saddle's vibrations were calculated. The search allows one vacancy, within 6.0 Å of the guest, and at most one host atom on a wrong site, so it leaves out clusters of vacancies. This is diffusion through the perfect lattice, while in a real film grain boundaries are often much faster.", "definitions": "The migration barrier is the highest saddle of the lowest path found on which the guest can travel without end, over the defect's lowest form. The pair has to travel as a whole, so the vacancy must also get round the guest, or leave it and come back. A binding energy is positive where the two attract. The activation energies are the highest saddle over the lone guest on its site, with and without the cost of making the vacancy, and hold at low temperature while few guests are paired. But where a vacancy costs less than the binding energy, most guests on these sites are paired in equilibrium, so the one with equilibrium vacancies counts from the pair, and equals the migration barrier. Clusters aren't allowed for. A guest that prefers another sort of site has to pay that difference too. A removed host atom goes to a reservoir at either of two limits. Each is where the host meets that pure element (hexagonal close-packed Hf; diamond) or, if that comes first, where the other element's vacancies cost nothing. Each method has its own limits, which are named as in r²SCAN. These are outer bounds, which ignore antisites, the host's other compounds and any that the guest would form. A relaxation volume is by how much the defect would swell a free crystal, and directions are on the conventional cell's three axes.", "known_errors": "Against measurements, the main method's activation energies with equilibrium vacancies, taken at a pure element's chemical potential or midway between the two and not at these records' narrower limits, were 51% off on average (2.25 eV, and at worst 101% too high, for Mo in MoSi₂) for 10 cases in TiC, ZrC, NbC, NiAl, MoSi₂, TiSi₂, CoSi₂ and TiN, and 9 were too high. That misses our mark for the values. The other functionals erred alike. The cell's size and the search's limits explain a part. The rest, which wasn't tested, is probably that real samples are off stoichiometry, and diffuse by clusters of defects or along boundaries. So diffusion in a real film may be many decades faster. The barrier wasn't checked apart from the other terms. In tests, a final mesh 1.6 times as dense moved 9 barriers by 0.01 eV on average (0.4% of their size, and 0.03 eV at most), and 21 vacancies' formation energies by 0.03 eV on average (1.4% of their size, and 0.13 eV at most). Cells of twice the size moved 14 barriers by 0.09 eV on average (3.0% of their size, and 0.39 eV at most), and 12 vacancies' formation energies by 0.07 eV on average (2.3% of their size, and 0.29 eV at most). VASP in our DFT code's place moved 7 barriers by 0.01 eV on average (0.3% of their size, and 0.02 eV at most), and 4 vacancies' formation energies by 0.01 eV on average (0.3% of their size, and 0.02 eV at most). The search can miss a lower path or form. Of 53 routes that a test searched again, twice as hard and with other potentials, 4 ended with a saddle or a resting form over 0.1 eV lower, and 2 with one that much higher, by up to 23% of the barrier. Binding energies are less sure in proportion. The denser mesh moved 7 of them by 0.03 eV on average (9% of their size, and 0.06 eV at most), and the larger cells moved 10 by 0.04 eV (10%, and 0.14 eV at most).", "host": {"name": "HfC", "structure": "rock salt", "space_group": "Fm-3m (225)", "r²SCAN lattice constants, Å": [4.641, 4.641, 4.641], "r²SCAN bulk modulus, GPa": 245, "supercell": "128 sites, at least 13.13 Å from their images", "formation energy, eV per atom": {"r²SCAN": -1.14, "PBEsol": -1.0, "RPBE": -0.97, "optB86b-vdW": -1.05}, "r²SCAN mean Bader charges, e": {"Hf": 2.07, "C": -2.07}, "r²SCAN chemical potentials, in eV from the pure elements'": {"Hf-rich (where C vacancies cost nothing)": {"Hf": -0.84, "C": -1.44}, "C-rich": {"Hf": -2.28, "C": 0.0}}}, "values": {"migration barrier, eV": {"r²SCAN": 5.27, "PBEsol": 5.19, "RPBE": 4.98, "optB86b-vdW": 5.08}, "vacancy's formation energy, eV": {"against pure Hf": {"r²SCAN": 9.13, "PBEsol": 9.01, "RPBE": 8.19, "optB86b-vdW": 9.04}, "Hf-rich (where C vacancies cost nothing)": {"r²SCAN": 8.29, "RPBE": 7.36, "optB86b-vdW": 8.36}, "C-rich": {"r²SCAN": 6.85, "RPBE": 6.24, "optB86b-vdW": 6.94}}, "activation energy with equilibrium vacancies, eV": {"Hf-rich (where C vacancies cost nothing)": {"r²SCAN": 12.74, "PBEsol": 12.59, "RPBE": 11.6, "optB86b-vdW": 12.67}, "C-rich": {"r²SCAN": 11.3, "PBEsol": 11.37, "RPBE": 10.48, "optB86b-vdW": 11.26}}, "the lone vacancy": "It rebuilds itself, which gains 0.72 eV in r²SCAN with the quicker settings. Empty or shared sites: Hf, C. An atom of C lies off the sites, 1.35 Å from an atom of C.", "binding energy of the lowest pair, eV": {"r²SCAN": 0.82, "PBEsol": 0.81, "RPBE": 0.74, "optB86b-vdW": 0.76}, "activation energy at a fixed concentration of vacancies, eV": {"r²SCAN": 4.45, "RPBE": 4.24, "optB86b-vdW": 4.31}, "the path's highest hop that moves the guest": {"in which": "the guest moves 2.78 Å", "its top over the lowest pair, eV": {"r²SCAN": 3.69, "PBEsol": 3.62, "RPBE": 3.55, "optB86b-vdW": 3.58}}, "directions": "That barrier is for travel in all three dimensions."}, "rates": {"about": "Each is log₁₀ of a rate in s⁻¹, as ν exp(−E/kT) with that functional's energy. ν is 3.4 THz, the frequency in a sine-shaped well of the limiting hop's r²SCAN height, length and mass. That leaves out the entropy and the number of equivalent hops, which can add two or more decades, and an error of 0.1 eV is 0.75 decades at 400 °C.", "one pair's passages over the highest saddle": {"100 °C": {"r²SCAN": -58.6, "PBEsol": -57.5, "RPBE": -54.7, "optB86b-vdW": -56.0}, "400 °C": {"r²SCAN": -26.9, "PBEsol": -26.3, "RPBE": -24.8, "optB86b-vdW": -25.5}, "800 °C": {"r²SCAN": -12.2, "PBEsol": -11.8, "RPBE": -10.9, "optB86b-vdW": -11.3}}}, "the lowest form, in r²SCAN": {"form": "The guest is on a site of Hf, 0.12 Å from its centre. Empty or shared sites: C (2.2 Å from the guest), Hf (3.2 Å from the guest). An atom of C (3.5 Å from the guest) lies off the sites, 1.34 Å from an atom of C.", "guest's nearest atoms' distances, Å": {"C": [2.39, 2.4, 2.42, 2.43, 2.47]}, "guest's Bader charge, e": 1.74, "guest's Bader volume, Å³": 13.7, "guest's moment, μB": 0.09, "relaxation volume, Å³": 7.4, "atoms around the guest (x y z from it, Å)": "C -2.39 -0.02 -0.07; C 2.40 -0.02 -0.07; C 0.00 -2.42 -0.08; C 0.00 -0.03 -2.43; C 0.00 2.46 0.24; Hf -2.32 -2.37 -0.09; Hf 2.32 -2.37 -0.09; Hf -2.47 -0.02 2.22; Hf -2.42 2.28 -0.06; Hf 2.42 2.29 -0.06; Hf 0.00 -2.49 2.21; Hf 2.48 -0.02 2.22; Hf -2.31 -0.05 -2.41; Hf 2.31 -0.04 -2.41; Hf 0.00 2.27 -2.48; Hf 0.00 -2.37 -2.41; C 0.01 3.19 1.36"}, "the highest saddle, in r²SCAN": {"on a hop in which": "an atom of Hf moves 3.35 Å", "guest's nearest atoms' distances, Å": {"C": [2.37, 2.41, 2.41, 2.42, 2.43]}, "guest's Bader charge, e": 1.72, "guest's Bader volume, Å³": 13.1, "guest's moment, μB": 0.0, "relaxation volume, Å³": 11.1, "atoms around the guest (x y z from it, Å)": "C -0.20 0.00 2.36; C -0.04 -2.41 -0.06; C -0.06 2.41 -0.06; C -2.42 0.00 -0.05; C -0.03 -0.01 -2.43; Hf -0.03 -2.29 2.26; Hf -0.04 2.29 2.27; Hf -2.39 0.00 2.28; Hf -2.37 2.31 -0.05; Hf 2.20 -0.03 -2.49; Hf -0.05 2.33 -2.37; Hf 2.20 -2.50 -0.09; Hf -2.38 -2.33 -0.05; Hf -0.06 -2.35 -2.39; Hf -2.38 -0.01 -2.37; Hf 2.21 2.57 -0.06"}, "path": {"about": "Energies here are r²SCAN's with the quicker settings, over form A, which is the lowest with the final ones. These hops can be repeated without end, and each round advances the guest by 1.64 Å along [1 0 -1] on average.", "forms": {"A": {"energy, eV": 0.0, "form": "The guest is on a site of Hf, 0.12 Å from its centre. Empty or shared sites: C (2.2 Å from the guest), Hf (3.2 Å from the guest). An atom of C (3.5 Å from the guest) lies off the sites, 1.34 Å from an atom of C."}, "B": {"energy, eV": 0.35, "form": "The guest is on a site of Hf, 0.11 Å from its centre. Empty or shared sites: C (2.2 Å from the guest), Hf (3.2 Å from the guest). An atom of C (3.4 Å from the guest) lies off the sites, 1.5 Å from an atom of C."}, "C": {"energy, eV": 0.49, "form": "The guest is on a site of Hf, 0.09 Å from its centre. Empty or shared sites: C (2.3 Å from the guest), Hf (3.2 Å from the guest). An atom of C (3.9 Å from the guest) lies off the sites, 1.35 Å from an atom of C."}, "D": {"energy, eV": 0.34, "form": "The guest is on a site of Hf, 0.09 Å from its centre. Empty or shared sites: C (2.2 Å from the guest), Hf (3.2 Å from the guest). An atom of C (3.9 Å from the guest) lies off the sites, 1.35 Å from an atom of C."}, "E": {"energy, eV": 1.56, "form": "The guest is on a site of Hf, 0.08 Å from its centre. Empty site: Hf (3.2 Å from the guest)."}, "F": {"energy, eV": 3.63, "form": "The guest is on a site of Hf, 0.05 Å from its centre. Empty or shared sites: C (2.3 Å from the guest), Hf (3.2 Å from the guest). An atom of C (3.7 Å from the guest) lies off the sites, 1.43 Å from an atom of C."}, "G": {"energy, eV": 3.44, "form": "The guest is on a site of Hf, 0.07 Å from its centre. Empty or shared sites: C (2.3 Å from the guest), Hf (3.2 Å from the guest). An atom of C (4.1 Å from the guest) lies off the sites, 1.55 Å from an atom of C."}, "H": {"energy, eV": 0.46, "form": "The guest is on a site of Hf, 0.0 Å from its centre. Empty or shared sites: C (2.3 Å from the guest), Hf (4.6 Å from the guest). An atom of C (4.7 Å from the guest) lies off the sites, 1.35 Å from an atom of C."}, "I": {"energy, eV": 3.15, "form": "The guest is on a site of Hf, 0.07 Å from its centre. Empty or shared sites: C (2.3 Å from the guest), Hf (3.2 Å from the guest). An atom of C (2.9 Å from the guest) lies off the sites, 1.34 Å from an atom of C."}, "J": {"energy, eV": 3.79, "form": "The guest is on a site of Hf, 0.2 Å from its centre. Empty or shared sites: C (2.1 Å from the guest), Hf (3.1 Å from the guest). An atom of C (2.4 Å from the guest) lies off the sites, 1.52 Å from an atom of C."}, "K": {"energy, eV": 3.16, "form": "The guest lies off the sites, 0.7 Å from the nearest. Empty or shared sites: C (1.6 Å from the guest), Hf (2.9 Å from the guest). An atom of C (2.2 Å from the guest) lies off the sites, 1.35 Å from an atom of C."}}, "hops": [{"from": "A", "to": "B", "in which": "an atom of C moves 0.7 Å and an atom of C moves 0.57 Å", "top, eV": 0.48}, {"from": "B", "to": "C", "in which": "an atom of C moves 0.75 Å", "top, eV": 0.76}, {"from": "C", "to": "D", "in which": "an atom of C moves 1.29 Å", "top, eV": 0.87}, {"from": "D", "to": "E", "in which": "an atom of C moves 2.62 Å", "top, eV": 3.93}, {"from": "E", "to": "F", "in which": "an atom of C moves 1.59 Å", "top, eV": 4.14}, {"from": "F", "to": "G", "in which": "an atom of C moves 0.59 Å", "top, eV": 3.74}, {"from": "G", "to": "H", "in which": "an atom of Hf moves 3.35 Å", "top, eV": 5.28}, {"from": "H", "to": "G", "in which": "an atom of Hf moves 3.35 Å", "top, eV": 5.28}, {"from": "G", "to": "F", "in which": "an atom of C moves 0.59 Å", "top, eV": 3.74}, {"from": "F", "to": "E", "in which": "an atom of C moves 1.59 Å", "top, eV": 4.14}, {"from": "E", "to": "D", "in which": "an atom of C moves 2.62 Å", "top, eV": 3.93}, {"from": "D", "to": "C", "in which": "an atom of C moves 1.29 Å", "top, eV": 0.87}, {"from": "C", "to": "B", "in which": "an atom of C moves 0.75 Å", "top, eV": 0.76}, {"from": "B", "to": "A", "in which": "an atom of C moves 0.7 Å and an atom of C moves 0.57 Å", "top, eV": 0.48}, {"from": "A", "to": "I", "in which": "an atom of C moves 2.04 Å and an atom of C moves 2.03 Å", "top, eV": 4.35}, {"from": "I", "to": "J", "in which": "an atom of C moves 0.95 Å", "top, eV": 3.8}, {"from": "J", "to": "K", "in which": "an atom of C moves 1.1 Å", "top, eV": 3.89}, {"from": "K", "to": "A", "in which": "the guest moves 2.78 Å", "top, eV": 3.68}]}, "run_times": ["r²SCAN relaxation of the perfect supercell, in our DFT code (128 atoms): 133 s on 16 vCPUs (AMD EPYC).", "r²SCAN single points at the full cutoff, on the fine mesh with a search for lower electronic states, and on the coarse mesh, in our DFT code, 2 runs (127 to 128 atoms): 669 to 695 s each on 32 vCPUs (AMD EPYC).", "single points in PBEsol, RPBE, optB86b-vdW, in our DFT code, 2 runs (127 to 128 atoms): 291 to 339 s each on 8 vCPUs (AMD EPYC, Intel Xeon).", "relaxations of a reference crystal or molecule in each functional, in our DFT code, 8 runs (2 to 8 atoms): 4 to 22 s each on 8 vCPUs (AMD EPYC, Intel Xeon).", "a search for forms and paths with the learned potential PET-OMat-S 1.0, which only proposes structures (127 atoms): 2,198 s on 8 vCPUs (AMD EPYC).", "a stretch of the search for the lowest path, which is many r²SCAN relaxations and elastic bands, in our DFT code, 2 runs (127 atoms): 722 to 1,394 s each on one H100.", "a search for forms and paths with the learned potential PET-MAD-S 1.6, which only proposes structures (127 atoms): 9,619 s on 8 vCPUs (AMD EPYC).", "r²SCAN single points at the full cutoff, on the fine mesh with a search for lower electronic states, and on the coarse mesh, in our DFT code, 6 runs (127 to 128 atoms): 40 to 124 s each on one H100.", "single points in PBEsol, RPBE, optB86b-vdW, in our DFT code, 2 runs (127 to 128 atoms): 12 to 78 s each on one H100.", "a search for single sites' forms with the learned potential PET-OMat-S 1.0, which only proposes structures, 2 runs (127 to 128 atoms): 51 to 692 s each on 4 vCPUs (AMD EPYC, Intel Xeon).", "r²SCAN relaxations of one site, in our DFT code, 2 runs (127 to 128 atoms): 144 to 1,408 s each on 8 vCPUs (AMD EPYC, AMD EPYC 9755)."]}